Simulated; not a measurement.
{"formula": "Ni2RuCu", "space_group": "P4/mmm", "property": "plasma frequency and Fermi velocity", "method": {"name": "r²SCAN", "program": "The DFT code and BoltzTraP2 26.3.1", "known_error": "In our tests on 28 metals, its plasma frequencies missed the measured ones by 13% in the median and were mostly too high, most of all in the magnets Fe and FeSn, at 1.7 and 2.6 times the measured."}, "notes": ["BoltzTraP2 interpolated the bands from 950 irreducible k-points. The sums over the Fermi surface are at 300 K, without spin–orbit coupling. The plasma frequency is Drude's, unscreened. All electrons are taken to have one mean free path λ, which isn't calculated. Correlations that make electrons heavier are left out.", "These are the figures of the magnetic order that is given, and can change much with that order."], "caution": "The crystal's structure or ground state is in some doubt; see the notes after the results.", "structure": {"cell": {"a": 2.563, "c": 7.02}, "sites": [["Ni", "2g", 0, 0, 0.2549], ["Ru", "1c", 0.5, 0.5, 0], ["Cu", "1d", 0.5, 0.5, 0.5]], "relaxed_in": "r²SCAN", "starting_structure": "a calculated one from the Alexandria database"}, "values": {"plasma_frequency_eV": 5.54, "rms_fermi_velocity_1e5_m_per_s": 4.24, "resistivity_times_mean_free_path_1e-16_ohm_m2": 7.76, "lowest_plasma_frequency_eV": 4.28, "highest_plasma_frequency_eV": 6.07, "resistivity_times_mean_free_path_along_best_axis_1e-16_ohm_m2": 6.5, "resistivity_times_mean_free_path_along_worst_axis_1e-16_ohm_m2": 12.7, "spin_polarisation_of_current_percent": 3}, "ground_state": {"method": "r²SCAN", "program": "dft", "energy_above_hull_meV_per_atom": 101, "magnetic_order": "ferromagnetic", "kind_of_order_is_decided_in_this_method": false}, "notes_on_the_results": {"notes": ["The plasma frequency is 6.07 eV in the ab plane and 4.28 along c, with a root mean square of 5.54.", "The resistivity times λ is 6.50 × 10⁻¹⁶ Ω m² in the ab plane and 12.7 along c, with a harmonic mean of 7.76.", "The mean plasma frequency is 3.97 eV for the majority spin and 3.87 eV for the minority spin, which add in squares. In these sums the two spins have 0.41 and 0.34 states per eV and atom, with root-mean-square velocities of 4.12 and 4.37 × 10⁵ m/s. With one relaxation time, the current's spin polarisation is 3%, in favour of the majority spin.", "The remaining notes are on the crystal's structure and ground state.", "The magnetic order is undecided, since the lowest states are too close to rank with confidence. DFT often gives a metal weak moments that the real one lacks, so this one's may not be real.", "The ground state leaves out spin–orbit coupling, which is strong on Ru, and can change or remove the moments, and with them the order and any gap."]}, "run_times": {"this_property": ["r²SCAN single point with band energies, 6 runs (4 atoms, 4,704 k-points, spin-polarised): from 12 s (bands at 475 k-points) to 22 s (bands at 320 k-points) on 16 vCPUs, summing to 97 s.", "BoltzTraP2, band interpolation and Boltzmann transport, 3 runs (4 atoms, 16 bands): from 16 s (164 irreducible k-points) to 31 s (950 irreducible k-points) on 4 vCPUs (Intel Xeon), summing to 67 s.", "Together these used 30 vCPU-minutes."]}}